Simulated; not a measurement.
{"formula": "Ba6Nd2Ti4O17", "space_group": "P6_3/mmc", "property": "effective masses", "method": {"name": "r²SCAN without spin–orbit coupling or phonons, as the bare bands' conductivity masses, averaged over each edge's carriers at 300 K", "program": "Our DFT code and BoltzTraP2 26.3.1"}, "notes": ["A carrier's mass is the harmonic mean over directions.", "The distance to the next band is the least at one k-point, among the states within 0.1 eV of the edge.", "A density-of-states mass gives the effective density of states at 300 K, and can lie under the conductivity mass where a band isn't parabolic.", "Real 4f levels, which are left out, can lie within the gap, and then take the place of a band edge.", "Values are capped at 50 mₑ. A heavier mass is only rough, and the interpolation's noise can make it far too light.", "The remaining notes are on the crystal's structure and ground state.", "Nd is calculated as trivalent, with its 4f electrons held in the core, so their moment and levels are left out. Its PAW file is pslibrary's, regenerated with an added f projector that was set by agreement with VASP.", "The gap in r²SCAN is usually too narrow, but the 4f levels that are left out, above all Pr's and Tb's, can really lie inside a wide gap, and make the real one narrower still."], "caution": "Some of these results are doubtful; see the notes after them.", "values": {"electron_mass_mₑ": 5.3, "electron_masses_by_direction_mₑ": {"in the ab plane": 3.6, "along c": "over 50"}, "electron_density_of_states_mass_mₑ": 3.9, "effective_density_of_conduction_states_at_300_K_per_cm3": 1.9e+20, "conduction_bottom_at": "Γ", "distance_to_the_next_conduction_band_eV": 0.0, "hole_mass_mₑ": 2.6, "hole_masses_by_direction_mₑ": {"in the ab plane": 1.7, "along c": "over 50"}, "hole_density_of_states_mass_mₑ": 2.7, "effective_density_of_valence_states_at_300_K_per_cm3": 1.1e+20, "valence_top_at": "Γ", "distance_to_the_next_valence_band_eV": 0.0}, "structure": {"cell": {"a": 6.003, "c": 30.245}, "sites": [["Ba", "2a", 0, 0, 0], ["Ba", "2b", 0, 0, 0.25], ["Ba", "4f", "1/3", "2/3", 0.0888], ["Ba", "4f", "1/3", "2/3", 0.6869], ["Nd", "4e", 0, 0, 0.1262], ["Ti", "4f", "1/3", "2/3", 0.2044], ["Ti", "4f", "1/3", "2/3", 0.5518], ["O", "4f", "1/3", "2/3", 0.0067], ["O", "6h", 0.4817, 0.9634, 0.25], ["O", "12k", 0.1701, 0.3402, 0.5742], ["O", "12k", 0.1783, 0.3566, 0.1712]], "relaxed_in": "r²SCAN", "starting_structure": "a measured one from the Crystallography Open Database"}, "ground_state": {"method": "r²SCAN", "program": "our DFT code", "energy_above_hull_meV_per_atom": 19, "magnetic_order_without_4f_moments": "none"}, "notes_on_the_results": {"notes": ["Electrons, whose edge lies at Γ: 3.64 mₑ in the ab plane and 86 along c, with a harmonic mean of 5.35. Their density-of-states mass, with all bands and valleys, is 3.90 mₑ. At the edge's own wavevector, the next band lies 0.01 eV higher. Among the states within 0.1 eV of the edge, that vertical distance falls to zero.", "Holes, whose edge lies at Γ: 1.73 mₑ in the ab plane and 41000 along c, with a harmonic mean of 2.59. Their density-of-states mass, with all bands and valleys, is 2.74 mₑ. Two bands meet at the edge, to within 5 meV."], "on_the_method": {"known_error": "We have no test on bands as narrow as its electrons', whose masses depend strongly on the functional, and whose real carriers often hop as small polarons."}}, "run_times": {"this_property": ["Our DFT code, r²SCAN single point with band energies, 5 runs (58 atoms, 16 k-points): from 12 s (bands at 1 k-point) to 3.2 min (bands at 320 k-points) on 16 vCPUs (AMD EPYC), summing to 6.3 min.", "BoltzTraP2, band interpolation and Boltzmann transport (58 atoms, 16 bands, 20 irreducible k-points): 3 s on 4 vCPUs (Intel Xeon).", "Together these used 1.7 vCPU-hours."]}}